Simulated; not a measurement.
{"formula": "PtCd4", "space_group": "Im-3m", "property": "electric field gradients and quadrupole couplings", "method": {"name": "r²SCAN", "program": "dft", "known_error": "In our tests on 74 crystals, 83 quadrupole couplings of various elements lay typically 10% from the measured ones, and within 25% four times in five, though small ones can be far off."}, "notes": ["The gradients are for atoms at rest. Vzz is the tensor's principal value of largest size.", "Spin–orbit coupling is left out, which can move the gradients at and beside Pt. In our tests it moved some heavy elements' by next to nothing, and Bi's in Bi₂Se₃ by over half."], "values": {"sites": {"Pt": {"Vzz_1e21_V_per_m2": 0.0}, "Cd": {"Vzz_1e21_V_per_m2": -26.9, "asymmetry": 0.0, "Vzz_axis": "along ⟨111⟩ (towards a neighbouring Pt)"}}}, "structure": {"cell": {"a": 6.227}, "sites": [["Pt", "2a", 0, 0, 0], ["Cd", "8c", 0.25, 0.25, 0.25]], "relaxed_in": "r²SCAN", "starting_structure": "a calculated one from the Open Quantum Materials Database"}, "ground_state": {"method": "r²SCAN", "program": "dft", "energy_above_hull_meV_per_atom": 0, "magnetic_order": "none"}, "notes_on_the_results": {"notes": ["Among the atoms of Cd, Vzz lies along 4 different directions."]}, "run_times": {"this_property": ["r²SCAN single point with electric field gradients, 2 runs (5 atoms): 16 s (12×12×12 k-mesh) and 23 s (15×15×15 k-mesh) on 4 vCPUs (Intel Xeon)."]}}